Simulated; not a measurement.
{"fragment": "H", "formula": "H", "covered_by": "N*, 16 in the cell, or 10.9 a nm²", "face": "θ-CuAl₂(001)", "about": "Part of a network of reactions for the thermal atomic layer deposition of CuAl2 on itself. The slab was cut from the crystal at rev-vdW-DF2's lattice (a = 6.044, c = 4.870 Å), and is 7.1 Å thick, with its lowest 55% of atoms held and Al outermost. In rev-vdW-DF2 it had the lowest surface energy of 29 endings of 9 low-index faces that aren't polar, each in its smallest cell, at chemical potentials midway between those of the film's equilibria with its two neighbouring solids. In rev-vdW-DF2's tests of this slab with Cl, CO and an adatom, a finer k-mesh than the energies' moved an energy of adsorption by up to 0.07 eV (5.8%), a wider cell (where the site was the same) by 0.02 eV (1.8%), and more held layers by 0.10 eV (8.0%), where the percentages are of those energies' mean size. The film is taken to be this form of the crystal, though it may grow in another, or be amorphous.", "method": "Plane-wave PAW DFT in our DFT code. rev-vdW-DF2 made the structures and vibrations, from starts that learned potentials proposed, and r²SCAN+rVV10, optB88-vdW and RPBE are single points on those structures. optB88-vdW is close kin to rev-vdW-DF2, so their agreement shows little. RPBE has no dispersion, so it binds large fragments too weakly, to the slab and to each other. A star marks what is adsorbed. Energies are electronic, with no zero-point energy unless they say so. PET-MAD ran with D3 dispersion. The slab is Al64Cu24, with its lowest 48 atoms held, in a cell of 1.46 nm² by 22.5 Å, with a dipole correction. Its k-mesh is 3×3 for structures and 3×3 for energies, which are extrapolated from a Gaussian smearing of 0.2 eV. Each energy had a search for lower electronic states. rev-vdW-DF2's also tested for a magnet, and the other methods have spin only where it found one. In a bond or a structure the slab's atoms are marked (s) and the layer's (l), and z is from the slab's highest atom under the layer alone. Atoms count as bonded within 1.22 times the sum of their covalent radii plus 0.1 Å, and hollows of different stacking aren't told apart. Wavenumbers are with the slab held still, so by the reduced mass the stretch of a bond to one of its atoms is too low, by up to about half where that atom is much the lighter. The layer is held still too, so the stretch of a heavy atom's bond to one of its light atoms can be several times too low. The layer's copies are spectators, and whatever the equation names is added to them. Every structure has that same count, which stay whole on the slab but are arranged anew, and its energy is taken against the layer alone, as its own search arranged it, which needn't be the lowest way. What is added can squeeze the spectators into the rest of a small cell, which can cost more than on a wide face at this coverage. Only a metal atom that is added, bare or in a complex, may bond to spectators, and not if one of its ligands is their like. Any other bond to one counts as another species, and so as another step. Whether such a layer would form, or last at a process's temperature, isn't tested here.", "the_layer_alone_in_rev-vdW-DF2": {"copies_by_their_bonds": {"N to 3 Al and 1 Cu": 8, "N to 3 Al": 8}, "it_rebuilds_the_face": "It moves atoms of the slab by up to about 1.4 Å."}, "known_errors": ["Against 9 binding energies of H, O and small molecules on Ru, Rh and Ir, derived from measurements, the mean absolute error was 0.33 eV (29% of the mean size) in rev-vdW-DF2, 0.49 (43%) in r²SCAN+rVV10, 0.33 (29%) in optB88-vdW and 0.29 (25%) in RPBE. In rev-vdW-DF2, all of them were too strong. RPBE's error is mostly that of NH₃ and two alkanes, which it binds too weakly or not at all. In rev-vdW-DF2, 7 differences between them of over 0.2 eV (0.61 on average) were 25% off, and 100% had the right sign. So rev-vdW-DF2 missed our pass mark (0.2 eV and 25%, with differences under 50% off and 85% right in sign). Trends between faces are barely tested. No measured case had a halogen, a precursor or a large ligand, or was on Mo or a compound.", "That check is of clean faces. Among spectators only two values were checked, water's binding among O on Ru and CO's barrier to burning among O on Rh (with 0.44 of a layer, against the measured 0.5), and the mean absolute error was 0.18 eV (20% of the mean size) in rev-vdW-DF2, 0.33 (37%) in r²SCAN+rVV10, 0.18 (21%) in optB88-vdW and 0.27 (30%) in RPBE. These are too few for a pass.", "A lower arrangement may exist. A fragment that is no step's reactant has seldom had such a start.", "Of 161 random states and tops on covered faces, a search twice as long from another seed found one lower by over 0.1 eV for 29 (18%), by 1.12 eV at most, and only a higher one for 25. It found one for 1 of the 2 that had none.", "In 14 random cases with no spin in the narrower cells, VASP's r²SCAN+rVV10 gave the saddles' heights over their two ends within 0.008 eV of this program's on average (1.0% of their mean size), and 0.04 eV at worst."], "search": "The learned potential PET-MAD relaxed 56 starts, and then 32 changes to the lowest. Some were set aside, as it bonded to a spectator (15 starts); two spectators came within bonding distance (10 starts). Another learned potential relaxed the lowest again. DFT relaxed 4 of the proposed structures.", "reaction": "0.5 H2(g) → H*", "its_energy_eV": {"covered": {"rev-vdW-DF2": 0.16, "r²SCAN+rVV10": 0.1, "optB88-vdW": 0.13, "RPBE": 0.33, "range": "0.23 eV, 128% of their mean size (0.06 eV without RPBE)", "signs": "agree"}, "clean": {"rev-vdW-DF2": -0.09, "r²SCAN+rVV10": -0.07, "optB88-vdW": -0.14, "RPBE": -0.03}}, "rise_from_the_clean_face_eV": {"rev-vdW-DF2": 0.26, "r²SCAN+rVV10": 0.18, "optB88-vdW": 0.27, "RPBE": 0.36, "range": "0.18 eV, 67% of their mean size (0.09 eV without RPBE)", "signs": "agree"}, "in_rev-vdW-DF2": {"bonded": "H to 2 Al and 1 Cu", "bonded_on_the_clean_face": "H to 1 Al", "bonds_to_the_slab_Å": {"H1–Al(s)": [1.78, 1.87], "H1–Cu(s)": [1.78]}, "bader_charge_e": -0.73, "work_function_eV": {"the_layer_alone": 3.91, "with_it": 3.92}, "wavenumbers_cm-1": "576 843 1314", "to_the_nearest_spectators_Å": ["H1–N(l) 2.73", "H1–N(l) 2.75", "H1–N(l) 2.77"], "structure_Å": "H1 0.00 0.00 -1.84; Al(s) -1.02 0.29 -3.28; Cu(s) 1.27 1.22 -2.12; Al(s) 0.20 0.09 0.02; N(l) -1.28 1.21 0.24; N(l) 1.75 1.22 -0.11; N(l) 0.29 -1.82 0.22"}, "notes_on_the_results": {"doubts": ["H*, with the layer, moves an atom of the slab by about 1.44 Å, so it doesn't simply lie on the face as that was cut."]}, "run_times": ["a search for a fragment's layers with the learned potential PET-MAD (112 atoms): 2,345 s on 16 vCPUs (AMD EPYC).", "anneals by molecular dynamics, and relaxations with a learned potential, and not DFT (104 atoms): 102 s on one shared H100.", "relaxations with a learned potential, and not DFT, 2 runs (104 to 105 atoms): 1 s each on one shared H100.", "rev-vdW-DF2 relaxation of a slab in our DFT code, 7 runs (104 to 105 atoms): 72 to 192 s each on 16 vCPUs (AMD EPYC, Intel Xeon).", "rev-vdW-DF2 single point on a slab in our DFT code, with a search for lower electronic states, 4 runs (104 to 105 atoms): 82 to 956 s each on 16 vCPUs (AMD EPYC, Intel Xeon).", "a search for a fragment's poses with the learned potential PET-MAD (89 atoms): 40 s on 16 vCPUs (AMD EPYC).", "a search for a fragment's poses among spectators with the learned potential PET-MAD (105 atoms): 256 s on 16 vCPUs (AMD EPYC).", "r²SCAN+rVV10 single point on a slab in our DFT code, with a search for lower electronic states, 2 runs (104 to 105 atoms): 104 to 208 s each on 16 vCPUs (AMD EPYC, Intel Xeon).", "optB88-vdW single point on a slab in our DFT code, with a search for lower electronic states, 2 runs (104 to 105 atoms): 56 to 66 s each on 16 vCPUs (AMD EPYC, Intel Xeon).", "RPBE single point on a slab in our DFT code, with a search for lower electronic states, 2 runs (104 to 105 atoms): 28 to 125 s each on 16 vCPUs (AMD EPYC, Intel Xeon).", "rev-vdW-DF2 force constants of an adsorbate by finite differences in our DFT code (105 atoms): 133 s on 16 vCPUs (AMD EPYC)."]}